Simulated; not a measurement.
{"formula": "Na2MgPo2", "space_group": "Ibam", "property": "orbital make-up of the electronic states", "method": {"name": "r²SCAN+rVV10, with Löwdin's projections of the states", "program": "our DFT code", "known_error": "In our tests on 61 crystals, our DFT code and VASP agreed within 0.05 eV on a centre and 1 point on a share nine times in ten, but another choice of orbitals often changes a share by 10 to 60% of itself, and typically moves a centre by 0.1 eV, or by 0.3 for an early metal's d and 0.7 for a metal's p."}, "notes": ["Our DFT code projects the states on free atoms' orbitals, made orthogonal by Löwdin's method, and our own script averages over energy, so counts and shares are approximate.", "A shell's centre is the mean energy of the middle 80% of its filled states, over all its element's atoms, and its marks are the means around their 10% and 90% points. Its count includes its share of the bonds, so a formally empty shell has one too.", "Energies are from the valence-band top, and states are counted down to −17 eV. A shell may have gaps between its marks, so its centre is a mean and needn't be a level. Weight in a distant band can pull a mark far out, and the centre too.", "The shares of the highest filled and the lowest empty state are means over any states that are degenerate with them. Those within 0.3 eV can differ, since a flatter band nearby can outweigh that state.", "These states are calculated without spin–orbit coupling, which would split Po 6p.", "The remaining notes are on the crystal's structure and ground state.", "Nearly all the compounds of Po from which the hull is built are copies of like elements' compounds, so a missing competing phase is likelier than usual.", "Without spin–orbit coupling, the gap in r²SCAN+rVV10 of a compound of Pb, Bi or Po can be far wider than the real one, as it is in PbTe and Bi₂Te₃.", "With spin–orbit coupling a gap in r²SCAN+rVV10 is usually too narrow, so it needn't be nearer the real one than the gap without."], "caution": "Some of these results are doubtful; see the notes after them.", "structure": {"cell": {"a": 7.615, "b": 12.732, "c": 6.727}, "sites": [["Na", "8j", 0.1488, 0.3696, 0], ["Mg", "4a", 0, 0, 0.25], ["Po", "8j", 0.2273, 0.1231, 0]], "relaxed_in": "r²SCAN+rVV10", "starting_structure": "a guess, made by putting other elements into another crystal's structure, with its cell estimated from like compounds, by learned potentials and a fit to DFT's volumes"}, "values": {"filled_shells": {"Po 6p": {"electrons_per_atom": 5.2, "centre_eV": -1.3, "lower_mark_eV": -2.9, "upper_mark_eV": -0.3}}, "shares_within_0.3_eV_of_the_valence_band_top_percent": {"Po 6p": 97, "the rest": 3}, "shares_within_0.3_eV_of_the_conduction_band_bottom_percent": {"Po 6p": 12, "the rest": 88}, "shares_of_the_highest_filled_state_percent": {"Po 6p": 99, "the rest": 1}, "shares_of_the_lowest_empty_state_percent": {"Po 6p": 5, "the rest": 95}}, "ground_state": {"method": "r²SCAN+rVV10", "program": "our DFT code", "energy_above_hull_meV_per_atom": 0, "magnetic_order": "none"}, "notes_on_the_results": {"notes": ["The rest of the states lies in shells that aren't named, such as most elements' outer s, or in no orbital, as between the atoms. At the conduction-band bottom it is so large that the named shells are a poor description. Most metals' empty p shells aren't projected on, so their neighbours' counts and shares take in part of that weight."]}, "run_times": {"this_property": ["Our DFT code, r²SCAN+rVV10 single point with density of states (10 atoms, 5×5×5 k-mesh, 10×10×10 k-mesh for the density of states): 51 s on 16 vCPUs (Intel Xeon)."]}}